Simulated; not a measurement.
{"step": "Ru(cymene)(chd)* + O* → Ru(chd)* + cyclo[C(CH(CH3)2)CHCHC(CH3)(O)CHCH]*", "abbreviations": {"cymene": "p-cymene, C10H14", "chd": "1,3-cyclohexadiene, C6H8"}, "face": "Ru(10-11)", "about": "Part of a network of reactions for the thermal atomic layer deposition of Ru on itself. The slab was cut from the crystal at rev-vdW-DF2's lattice (a = 2.711, c = 4.276 Å), and is 6.5 Å thick, with its lowest 50% of atoms held. In rev-vdW-DF2 its surface energy is 10% above that of the lowest face that was tried, (0001). In rev-vdW-DF2's tests of this slab with Cl, CO and an adatom, a finer k-mesh than the energies' moved an energy of adsorption by up to 0.02 eV (1.0%), a wider cell (where the site was the same) by 0.008 eV (0.4%), and more held layers by 0.09 eV (4.8%), where the percentages are of those energies' mean size.", "method": "Plane-wave PAW DFT in our DFT code. rev-vdW-DF2 made the structures and vibrations, from starts that learned potentials proposed, and r²SCAN+rVV10, optB88-vdW and RPBE are single points on those structures. optB88-vdW is close kin to rev-vdW-DF2, so their agreement shows little, and RPBE has no dispersion, so it binds large fragments too weakly. A star marks what is adsorbed. Each fragment is alone in its cell on a clean face, where a film that grows is crowded and rough. Energies are electronic, with no zero-point energy unless they say so. The slab is Ru96, with its lowest 48 atoms held, in a cell of 1.59 nm² by 27.5 Å, with a dipole correction. Its k-mesh is 2×2 shifted for structures and 2×2 shifted for energies, which are extrapolated from a Gaussian smearing of 0.2 eV. Each energy had a search for lower electronic states. rev-vdW-DF2's also tested for a magnet, and the other methods have spin only where it found one. Wavenumbers are with the slab held still, so by the reduced mass the stretch of a bond to one of its atoms is too low, by up to about half where that atom is much the lighter. Reactants and products are each at their lowest found, and apart, from runs that aren't among those timed here. For a metal complex that any cycle doses, a whole silane, H2, O2, O3 and N2O, that is only among the forms in which it lands from the gas. Atoms count as bonded within 1.22 times the sum of their covalent radii plus 0.1 Å, and hollows of different stacking aren't told apart.", "search": "The learned potential PET-MAD began 64 scans, and refined the lowest. Another learned potential climbed from 32 copies of the lowest tops. DFT tried 4 of the lowest paths, and a lower one may exist. Moves between sites and conformers are taken to be faster than the step. One calculator jumped between all these structures, which is the likely cause of any warning on its trajectory's energy.", "known_errors": ["Against 15 barriers of small molecules on Ru, Rh, Ir and NiAl, derived from measurements (three are those of functionals that match molecular beams, one of them RPBE), the mean absolute error was 0.41 eV (46% of the mean size) in rev-vdW-DF2, 0.50 (55%) in r²SCAN+rVV10, 0.35 (39%) in optB88-vdW and 0.16 (18%) in RPBE. On average rev-vdW-DF2 put the 7 from the gas 0.56 eV (77%) too low, the 5 splittings on the surface 0.29 eV (31%) too low and the 3 recombinations 0.28 eV (22%) too high. In rev-vdW-DF2, 29 differences between them of over 0.2 eV (0.87 on average) were 58% off, and 86% had the right sign. So rev-vdW-DF2 missed our pass mark (0.2 eV and 25%, with differences under 50% off and 85% right in sign). RPBE met it. Trends between faces are barely tested. No measured case had a halogen, a precursor or a large ligand, or was on Mo or a silicide.", "In all 26 whole reactions that were checked against tabulated enthalpies (of metal halides, carbonyls and RuO₄), all four methods put the way from the gaseous precursor to the film too far uphill, by a mean 1.6 to 1.9 eV a molecule (47% to 57% of the mean size). Their spread doesn't show this error, and how it's shared among the steps is unknown.", "A random 162 steps were searched again on PET-MAD alone, about three times as hard and from another seed. In rev-vdW-DF2 its top was over 0.1 eV lower (about 14% of a typical barrier) in 24, and that much higher in 11. Only 10 of the lower ones were converged saddles that lead to the products, and those were at most 0.5 eV lower.", "As a test of the program alone, VASP made r²SCAN+rVV10 single points on the same structures for 1099 steps of smaller fragments without spin. Its barriers differed from our DFT code's by a mean 0.004 eV (0.6% of their mean size), and by at most 0.03."], "outcome": "On the lowest proposed path DFT couldn't converge this step's saddle, so the barrier is only an estimate, which may be too high or too low. The top is no stationary point: DFT relaxed it with its reacting coordinates held where PET-MAD's path was highest, and with springs on any other bond within the adsorbate that was about to part. Its distances from the slab were held too, as a first relaxation slid away from that point or was otherwise unsound. ", "reaction_energy_eV": {"rev-vdW-DF2": -2.27, "r²SCAN+rVV10": -2.44, "optB88-vdW": -2.23, "RPBE": -1.67, "range": "0.77 eV, 36% of their mean size (0.21 eV without RPBE)", "signs": "agree"}, "in_rev-vdW-DF2": {"apart": {"Ru(cymene)(chd)*": "C to 1 Ru (×4); H to 1 Ru", "O*": "O to 3 Ru", "Ru(chd)*": "Ru to 5 Ru; C to 1 Ru (×3)", "cyclo[C(CH(CH3)2)CHCHC(CH3)(O)CHCH]*": "C to 1 Ru (×5); O to 2 Ru"}, "at_the_top": {"bonds_to_the_slab_Å": {"C6–Ru(s)": [2.21], "C7–Ru(s)": [2.16], "C9–Ru(s)": [2.19], "C11–Ru(s)": [2.38], "C22–Ru(s)": [2.19], "C24–Ru(s)": [2.28], "O40–Ru(s)": [1.91, 1.92]}, "own_bonds_Å": {"C2–C6": 1.51, "C6–C7": 1.48, "C7–C9": 1.44, "C9–C11": 1.46, "C11–C12": 1.52, "C12–C14": 1.52, "C12–C18": 1.54, "Ru1–C22": 2.31, "C11–C22": 1.43, "C6–C24": 1.45, "C22–C24": 1.47, "Ru1–C26": 2.1, "Ru1–C28": 2.1, "C26–C28": 1.43, "Ru1–C30": 2.07, "C28–C30": 1.45, "C30–C32": 1.52, "C32–C35": 1.54, "Ru1–C38": 2.09, "C26–C38": 1.45, "C35–C38": 1.52}, "bader_charge_e": -1.08, "bader_charges_e": {"Ru1": 0.48, "C2": 0.02, "C6": -0.07, "C7": -0.12, "C9": -0.12, "C11": -0.07, "C12": 0.06, "C14": -0.01, "C18": 0.02, "C22": -0.27, "C24": -0.17, "C26": -0.1, "C28": -0.11, "C30": -0.08, "C32": 0.05, "C35": 0.05, "C38": -0.07, "O40": -0.84}, "work_function_eV": {"clean": 5.2, "with_it": 4.15}, "d_band_centre_of_the_bonded_atoms_when_clean_eV": -1.37, "moment_of_the_cell_μB": 0.3, "largest_move_of_a_slab_atom_Å": 0.18, "wavenumbers_cm-1": "27 39 45 47 54 60 67 83 88 105 127 159 174 180 192 213 233 239 248 273 308 323 364 386 402 415 425 431 435 444 455 488 497 525 535 571 578 604 623 659 734 777 779 792 814 824 835 846 853 863 869 877 899 918 928 942 947 989 991 992 1000 1014 1032 1046 1074 1075 1093 1109 1113 1116 1155 1169 1210 1217 1226 1250 1265 1288 1293 1300 1300 1339 1345 1358 1364 1366 1385 1391 1397 1412 1414 1414 1420 1430 1431 1443 1447 1448 2580 2716 2870 2882 2909 2920 2932 2933 2936 2941 2951 2972 2992 2996 3002 3016 3021 3034 3046 3061 3076 3077"}}, "notes": ["Ru(cymene)(chd)* is taken as it lands from the gas, with no full bond from its Ru to the slab. A form with one may be much lower, and may be the one in which it lands on another face.", "Whatever has over nine atoms other than H is in a wider cell than the rest. Each energy is taken against its own cell's clean slab."], "doubts": ["Some of these results are doubtful; see the notes after them."], "notes_on_the_results": {"doubts": ["Ru(chd)* has a ring that lies on the slab, and holds its Ru by only one carbon, so it's well on the way to splitting."]}, "run_times": ["a search for a fragment's poses with the learned potential PET-MAD (135 atoms): 1,591 s on 16 vCPUs (AMD EPYC).", "a search for a step's saddles with the learned potential PET-MAD (136 atoms): 6,849 s on 16 vCPUs (Intel Xeon).", "a run of our DFT code that needed more memory (136 atoms): 32,082 s on 16 vCPUs (Intel Xeon).", "rev-vdW-DF2 search for a saddle and its ends in our DFT code, with the learned potential PET-MAD choosing the steps (136 atoms): 39,149 s on 32 vCPUs (Intel Xeon).", "rev-vdW-DF2 relaxation of a slab in our DFT code (96 atoms): 107 s on 16 vCPUs (Intel Xeon).", "rev-vdW-DF2 single point on a slab in our DFT code, with a search for lower electronic states, 3 runs (96 to 136 atoms): 41 to 1,054 s each on 16 vCPUs (AMD EPYC, Intel Xeon).", "r²SCAN+rVV10 single point on a slab in our DFT code, with a search for lower electronic states (96 atoms): 284 s on 16 vCPUs (AMD EPYC).", "optB88-vdW single point on a slab in our DFT code, with a search for lower electronic states, 2 runs (96 to 136 atoms): 58 to 1,081 s each on 16 vCPUs (AMD EPYC, Intel Xeon).", "RPBE single point on a slab in our DFT code, with a search for lower electronic states, 2 runs (96 to 136 atoms): 48 to 871 s each on 16 vCPUs (AMD EPYC, Intel Xeon).", "searches for saddles and their ends with a learned potential, and not DFT (136 atoms): 48 s on one shared H100.", "rev-vdW-DF2 relaxation of a held top in our DFT code, with the learned potential PET-MAD choosing the steps (136 atoms): 370 s on 16 vCPUs (AMD EPYC).", "a single point in our DFT code, with no result as it passed its time limit: 10,804 s on 16 vCPUs (Intel Xeon).", "r²SCAN+rVV10 single point on a slab in our DFT code, with a search for lower electronic states (136 atoms): 3,680 s on 32 vCPUs (AMD EPYC).", "rev-vdW-DF2 force constants of an adsorbate by finite differences in our DFT code, 7 runs (136 atoms): 2,627 to 5,479 s each on 16 vCPUs (AMD EPYC, Intel Xeon)."]}